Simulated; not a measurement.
{"formula": "ZnS", "space_group": "P6_3mc", "property": "a calculation that gave no result", "of": {"calculation": "a search for hops corrected by DFT", "settings": {"ion": "Zn", "by": "vacancy", "directions": 1}}, "method": {"name": "a search for hops corrected by DFT, for the crystal as relaxed in r²SCAN", "program": "UPET 0.3.1, and the DFT code"}, "notes": ["The remaining notes are on the crystal's structure and ground state.", "The gap in r²SCAN is typically 20 to 30% too narrow, by our tests."], "structure": {"cell": {"a": 3.811, "c": 31.137}, "sites": [["Zn", "2a", 0, 0, 0], ["Zn", "2a", 0, 0, 0.2002], ["Zn", "2b", "1/3", "2/3", 0.1001], ["Zn", "2b", "1/3", "2/3", 0.4001], ["Zn", "2b", "1/3", "2/3", 0.8001], ["S", "2a", 0, 0, 0.0749], ["S", "2a", 0, 0, 0.2751], ["S", "2b", "1/3", "2/3", 0.1752], ["S", "2b", "1/3", "2/3", 0.475], ["S", "2b", "1/3", "2/3", 0.8751]], "relaxed_in": "r²SCAN", "starting_structure": "a measured one from the Crystallography Open Database"}, "ground_state": {"method": "r²SCAN", "program": "dft", "energy_above_hull_meV_per_atom": 0, "magnetic_order": "none"}, "notes_on_the_results": {"notes": ["No barrier is given for Zn by vacancies, since DFT didn't settle the saddle in 10 steps from the learned potential's structure. The search ran in the learned potential PET-OMat, in a supercell of 80 atoms that repeats every 7.6 Å, with the crystal's lattice held. The vacancy is made by removing Zn²⁺, against a uniform background charge. As the potential relaxes it in this supercell, without DFT, the vacancy is lowest at Zn5. It is as low at Zn2, 0.01 eV higher at Zn4, 0.02 eV higher at Zn1 and 0.03 eV higher at Zn3. In r²SCAN, Zn1 is the lowest, and Zn4 is 0.01 eV higher, Zn5 is 0.01 eV higher, Zn3 is 0.01 eV higher and Zn2 is 0.04 eV higher. Energies are counted from the vacancy's lowest form, and the potential's values, in the same supercell, are in brackets. Those values and all of the potential's other figures below come from structures that the potential relaxed and DFT didn't. The vacancy's hop calculated in r²SCAN is one from Zn3 to Zn3, of 3.81 Å along a, with its saddle at 1.14 eV (0.62). DFT's steps broke off before they had settled the saddle at 1.14 eV, so that energy is only the last step's, and is no result. The potential's own energies, on structures that it relaxed and DFT didn't, give 0.62 eV in this supercell. Taken as they stand, DFT's give a path in the ab plane at 1.14 eV. That figure comes from a run that broke down, so it is no result. Within one search, any second potential only recalculates the energies, with no atom moved, and its figures aren't given here."]}, "run_times": {"this_calculation": ["The learned potential PET-MAD, relaxations and nudged elastic bands for a vacancy's hops, then single points of the smaller cell in PET-OMat (79 atoms, at least 8 paths, minima and saddles relaxed again with 319 atoms): 38 min on 16 vCPUs (AMD EPYC).", "The learned potential PET-OMat, relaxations and nudged elastic bands for a vacancy's hops, then single points of the smaller cell in PET-MAD (79 atoms, at least 9 paths, minima and saddles relaxed again with 319 atoms): 14 min on 16 vCPUs (AMD EPYC).", "The learned potential PET-OMat, finite-difference Hessian to precondition DFT's steps, 6 runs (79 atoms): 42 to 52 s each on 4 vCPUs (Intel Xeon), summing to 4.6 min.", "r²SCAN single point, 26 runs (79 atoms, 1 k-point, charged cell): 25 to 48 s each on 4 vCPUs (AMD EPYC), summing to 15 min.", "Together these used 15 vCPU-hours."]}}